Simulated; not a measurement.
{"formula": "BaAu2Bi2", "space_group": "I4/mmm", "property": "electric field gradients and quadrupole couplings", "method": {"name": "r²SCAN+rVV10", "program": "dft", "known_error": "These runs use's own PAW data, which differ from the ground state's."}, "notes": ["Spin–orbit coupling is left out, which can move the gradients at and beside Au and Bi. In our tests it moved some heavy elements' by next to nothing, and Bi's in Bi₂Se₃ by over half."], "caution": "Some of these results are doubtful; see the notes after them.", "structure": {"cell": {"a": 4.723, "c": 12.77}, "sites": [["Ba", "2a", 0, 0, 0], ["Au", "4e", 0, 0, 0.3962], ["Bi", "4d", 0, 0.5, 0.25]], "relaxed_in": "r²SCAN+rVV10", "starting_structure": "a calculated one from the Alexandria database"}, "values": {"sites": {"Ba": {"Vzz_1e21_V_per_m2": 6.38, "asymmetry": 0.0, "isotope": "137Ba", "quadrupole_coupling_size_MHz": 36.4, "highest_NQR_line_MHz": 18.2}, "Au": {"Vzz_1e21_V_per_m2": -24.5, "asymmetry": 0.0, "isotope": "197Au", "quadrupole_coupling_size_MHz": 324, "highest_NQR_line_MHz": 162}, "Bi": {"Vzz_1e21_V_per_m2": -46.9, "asymmetry": 0.0, "Vzz_axis": "along c", "isotope": "209Bi", "quadrupole_coupling_size_MHz": 478, "highest_NQR_line_MHz": 79.7}}}, "ground_state": {"method": "r²SCAN+rVV10", "program": "dft", "energy_above_hull_meV_per_atom": 34, "magnetic_order": "none"}, "notes_on_the_results": {"notes": ["The gradients are for atoms at rest. Vzz is the tensor's principal value of largest size. A coupling is the size of eQVzz/h, for the isotope's tabulated quadrupole moment Q (Stone, IAEA, INDC(NDS)-0833, 2021, and for Bi arXiv:2503.19488).", "By Löwdin's projections in the DFT code, Bi's p orbital along the axis of Vzz holds 1.29 electrons, and the two across it 1.03 each on average. These counts move charge from anions to cations, so they compare only between sites with like neighbours, and to about 0.03 electron. In our tests such counts followed large changes of a gradient, but not always those of about 10%.", "The gradient at Au is less sure than the known error says. Those of linear gold(I) were 11 to 38% too small, and those of square-planar gold(III) up to 1.9 mm/s off, most of all where the measured one is near zero.", "At Ba and Au, a coarser mesh of k-points may change the gradient by up to a quarter, or by 0.04 × 10²¹ V/m² where it is small.", "The remaining notes are on the crystal's structure and ground state.", "The crystal lies 34 meV per atom above another structure of this formula, one built by analogy in space group P2_1/m."]}, "run_times": {"this_property": ["r²SCAN+rVV10 single point with electric field gradients (5 atoms, 3,087 k-points): 51 s on 4 vCPUs (Intel Xeon).", "r²SCAN+rVV10 single point with electric field gradients on a coarser k-mesh as a check (5 atoms, 1,600 k-points): 39 s on 4 vCPUs (Intel Xeon).", "r²SCAN+rVV10 single point (5 atoms, 800 k-points): 24 s on 4 vCPUs (Intel Xeon).", "Together these used 7.6 vCPU-minutes."]}}